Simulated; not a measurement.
{"formula": "VRhPdZn", "space_group": "P4mm", "property": "orbital make-up of the electronic states", "method": {"name": "r²SCAN, with Löwdin's projections of the states", "program": "our DFT code", "known_error": "In our tests on 61 crystals, our DFT code and VASP agreed within 0.05 eV on a centre and 1 point on a share nine times in ten, but another choice of orbitals often changes a share by 10 to 60% of itself, and typically moves a centre by 0.1 eV, or by 0.3 for an early metal's d and 0.7 for a metal's p."}, "notes": ["Our DFT code projects the states on free atoms' orbitals, made orthogonal by Löwdin's method, and our own script averages over energy, so counts and shares are approximate.", "A shell's centre is the mean energy of the middle 80% of its filled states, over all its element's atoms, and its marks are the means around their 10% and 90% points. Its count includes its share of the bonds, so a formally empty shell has one too.", "In our tests against measurement (in arXiv:1505.05245 and arXiv:2007.11150), r²SCAN put the d states of Zn and Cd 1.6 to 3.2 eV too high.", "Energies are from the Fermi level, and states are counted down to −12 eV, or −17 for V 3d and Zn 3d. A shell may have gaps between its marks, so its centre is a mean and needn't be a level. Weight in a distant band can pull a mark far out, and the centre too.", "Densities of states are of both spins, and are converged to about 5%, except beside narrow peaks and in dips. Those at the Fermi level are averaged over about 0.1 eV, so beside a steep edge they take in its tail.", "The rest of the states lies in shells that aren't named, such as most elements' outer s, or in no orbital, as between the atoms. Most metals' empty p shells aren't projected on, so their neighbours' counts and shares take in part of that weight.", "The remaining notes are on the crystal's structure and ground state.", "A non-collinear magnetic order, of which none was calculated, may be lower.", "r²SCAN can give a metal moments that are too large, or that the real one lacks, and can choose the wrong order."], "caution": "The crystal's structure or ground state is in some doubt; see the notes after the results.", "structure": {"cell": {"a": 2.822, "c": 6.952}, "sites": [["V", "1a", 0, 0, 0], ["Rh", "1b", 0.5, 0.5, 0.2312], ["Pd", "1b", 0.5, 0.5, 0.7323], ["Zn", "1a", 0, 0, 0.4803]], "relaxed_in": "r²SCAN", "starting_structure": "a calculated one from the Alexandria database"}, "values": {"filled_shells": {"V 3d": {"electrons_per_atom": 3.8, "centre_eV": -2.14, "lower_mark_eV": -4.5, "upper_mark_eV": -0.3}, "Rh 4d": {"electrons_per_atom": 8.4, "centre_eV": -2.99, "lower_mark_eV": -5.0, "upper_mark_eV": -1.3}, "Pd 4d": {"electrons_per_atom": 9.4, "centre_eV": -3.52, "lower_mark_eV": -5.2, "upper_mark_eV": -1.9}, "Zn 3d": {"electrons_per_atom": 10.0, "centre_eV": -7.3, "lower_mark_eV": -7.6, "upper_mark_eV": -6.4}}, "states_at_the_fermi_level_per_eV_per_atom": 0.44, "mean_states_per_eV_per_atom_in_ranges_from_the_fermi_level": {"−1.5 to 0 eV": 0.65, "−0.3 to 0 eV": 0.54, "0 to 0.3 eV": 0.53, "0 to 1.5 eV": 0.81}, "shares_at_the_fermi_level_percent": {"V 3d": 53, "Rh 4d": 18, "Pd 4d": 11, "the rest": 17}, "states_at_the_fermi_level_per_eV_per_atom_of_its_element": {"V 3d": 0.95, "Rh 4d": 0.31, "Pd 4d": 0.2, "Zn 3d": 0.008}}, "ground_state": {"method": "r²SCAN", "program": "our DFT code", "energy_above_hull_meV_per_atom": 70, "magnetic_order": "antiferromagnetic"}, "notes_on_the_results": {"notes": ["Within 1.5 eV of the Fermi level the density of states, per eV and atom and averaged over about 0.1 eV, is highest (1.10) at +1.25 eV. Within 1.5 eV of the Fermi level it is lowest (0.44) at the Fermi level.", "The remaining notes are on the crystal's structure and ground state.", "In its magnetic order, a distortion shifts atoms by up to 0.06 Å, which is averaged out in the structure that is given."]}, "run_times": {"this_property": ["Our DFT code, r²SCAN single point with density of states (16 atoms, 208 k-points, 1,472-point k-mesh for the density of states, spin-polarised): 2.2 min on 16 vCPUs (AMD EPYC)."]}}